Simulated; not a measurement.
{"formula": "YNiGe3", "space_group": "Cmmm", "property": "electric field gradients and quadrupole couplings", "method": {"name": "r²SCAN", "program": "our DFT code", "known_error": "In our tests on 74 crystals, 83 quadrupole couplings of various elements lay typically 10% from the measured ones, and within 25% four times in five, though small ones can be far off."}, "notes": ["The gradients are for atoms at rest. Vzz is the tensor's principal value of largest size. A coupling is the size of eQVzz/h, for the isotope's tabulated quadrupole moment Q (Stone, IAEA, INDC(NDS)-0833, 2021). A site's number counts its element's sites in the structure's order.", "The gradient at Ni is less sure than the known error says. In our repeats of gradients over 0.3 × 10²¹ V/m² that passed our other checks, our DFT code's and VASP's sizes differed by over a quarter at 17 of 48 sites of Ni and 12 of 44 of Ir, against 4% of all others."], "caution": "Some of these results are doubtful; see the notes after them.", "values": {"sites": {"Y": {"Vzz_1e21_V_per_m2": -1.29, "asymmetry": 0.79}, "Ni": {"Vzz_1e21_V_per_m2": -3.44, "asymmetry": 0.08, "isotope": "61Ni", "quadrupole_coupling_size_MHz": 13.5, "highest_NQR_line_MHz": 6.74}, "Ge1": {"Vzz_1e21_V_per_m2": 10.7, "asymmetry": 0.33, "Vzz_axis": "along a", "isotope": "73Ge", "quadrupole_coupling_size_MHz": 50.7, "highest_NQR_line_MHz": 8.37}, "Ge2": {"Vzz_1e21_V_per_m2": 11.6, "asymmetry": 0.2, "Vzz_axis": "along c", "isotope": "73Ge", "quadrupole_coupling_size_MHz": 55.0, "highest_NQR_line_MHz": 9.14}, "Ge3": {"Vzz_1e21_V_per_m2": 8.49, "asymmetry": 0.12, "Vzz_axis": "along a", "isotope": "73Ge", "quadrupole_coupling_size_MHz": 40.2, "highest_NQR_line_MHz": 6.7}}}, "structure": {"cell": {"a": 4.073, "b": 21.48, "c": 4.082}, "sites": [["Y", "4i", 0, 0.1685, 0], ["Ni", "4j", 0, 0.39, 0.5], ["Ge", "4i", 0, 0.4428, 0], ["Ge", "4j", 0, 0.0574, 0.5], ["Ge", "4j", 0, 0.2837, 0.5]], "relaxed_in": "r²SCAN", "starting_structure": "a calculated one from the Materials Project"}, "ground_state": {"method": "r²SCAN", "program": "our DFT code", "energy_above_hull_meV_per_atom": 0, "magnetic_order": "none"}, "notes_on_the_results": {"notes": ["By Löwdin's projections, Ge1's p orbital along the axis of Vzz holds 0.85 electrons, and the two across it 0.97 each on average; Ge2's p orbital along the axis of Vzz holds 0.84 electrons, and the two across it 0.98 each on average; Ge3's p orbital along the axis of Vzz holds 0.89 electrons, and the two across it 1.09 each on average. These counts move charge from anions to cations, so they compare only between sites with like neighbours, and to about 0.03 electron. In our tests an imbalance of under 0.2 electron followed the gradient poorly.", "At Y and Ni, a coarser mesh of k-points may change the gradient by up to a quarter, or by 0.04 × 10²¹ V/m² where it is small."]}, "run_times": {"this_property": ["Our DFT code, r²SCAN single point with electric field gradients, 2 runs (10 atoms): 16 s (1,404 k-points) and 22 s (2,340 k-points) on 16 vCPUs (AMD EPYC).", "Our DFT code, r²SCAN single point (10 atoms, 560 k-points): 43 s on 4 vCPUs (AMD EPYC).", "Together these used 13 vCPU-minutes."]}}